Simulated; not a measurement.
{"formula": "C11H13ClN2O", "space_group": "P-1", "property": "refractive index and optical absorption", "method": {"name": "r²SCAN+rVV10 by independent particles, moved to HSE06's gap, without excitons, local fields, phonons or spin–orbit coupling", "program": "dft", "known_error": "In our tests on three crystals of molecules or rare-gas atoms the refractive index was 6 to 9% too high, partly because their relaxed cells are denser than the measured ones."}, "notes": ["Local fields, which are strong in a molecule or a molecular ion, would lower the index most along its bonds, and can halve the birefringence, though they hardly changed a carbonate's.", "The onsets rest on HSE06's gap, which is too narrow in such crystals, and leave out excitons, which lower a real edge and so take back much of that error, or reverse it. In our two tests, that gap lay 0.3 and 0.4 eV above the measured edge of absorption.", "Coordinates of k are in the reciprocal axes of the conventional cell.", "The remaining notes are on the crystal's structure and ground state.", "In a crystal of molecules, the gap in r²SCAN+rVV10 was typically 35 to 45% narrower than by G₀W₀ in our tests."], "values": {"refractive_index_at_long_wavelengths": 1.78, "electronic_permittivity": 3.18, "refractive_index_at_589_nm": 1.84, "refractive_index_at_589_nm_by_polarisation": {"at 20° from a": 1.54, "at 31° from b": 1.9, "at 59° from b": 2.04}, "birefringence_at_long_wavelengths": 0.42, "birefringence_at_589_nm": 0.497, "abbe_number": 18, "onset_of_direct_absorption_at_1_per_μm_eV": 4.12, "onset_above_band_gap_eV": 0.15, "onset_of_direct_absorption_at_10_per_μm_eV": 4.21, "direct_absorption_at_589_nm_per_μm": 0, "efficiency_of_an_ideal_solar_cell_0.5_μm_thick_by_direct_absorption_percent": 0.0}, "structure": {"cell": {"a": 7.035, "b": 8.569, "c": 9.625, "alpha": 104.89, "beta": 105.8, "gamma": 99.97}, "sites": [["C", "2i", 0.0116, 0.1385, 0.2117], ["C", "2i", 0.023, 0.4664, 0.2176], ["C", "2i", 0.0935, 0.6661, 0.9135], ["C", "2i", 0.1002, 0.8303, 0.9171], ["C", "2i", 0.1297, 0.27, 0.3425], ["C", "2i", 0.1372, 0.4364, 0.3476], ["C", "2i", 0.2377, 0.8519, 0.4226], ["C", "2i", 0.2562, 0.5739, 0.4874], ["C", "2i", 0.296, 0.7482, 0.5217], ["C", "2i", 0.4103, 0.8128, 0.6777], ["C", "2i", 0.4503, 0.3073, 0.1155], ["H", "2i", 0.0043, 0.0108, 0.2109], ["H", "2i", 0.0199, 0.5925, 0.2194], ["H", "2i", 0.0733, 0.8416, 0.3876], ["H", "2i", 0.1828, 0.6408, 1.0126], ["H", "2i", 0.1938, 0.9327, 1.0189], ["H", "2i", 0.2141, 0.2418, 0.4414], ["H", "2i", 0.2808, 0.8154, 0.3204], ["H", "2i", 0.3163, 0.9835, 0.4843], ["H", "2i", 0.292, 0.3078, 0.1043], ["H", "2i", 0.336, 0.4305, 0.6423], ["H", "2i", 0.4552, 0.1928, 0.0369], ["H", "2i", 0.4281, 0.0522, 0.7416], ["H", "2i", 0.5245, 0.4147, 0.0916], ["O", "2i", 0.5049, 0.0341, 0.2272], ["N", "2i", 0.3489, 0.5411, 0.6156], ["N", "2i", 0.4373, 0.6858, 0.7318], ["Cl", "2i", 0.3289, 0.2464, 0.7378]], "relaxed_in": "r²SCAN+rVV10", "starting_structure": "a measured one from the Crystallography Open Database"}, "ground_state": {"method": "r²SCAN+rVV10", "program": "dft", "energy_above_hull_meV_per_atom": 193, "magnetic_order": "none"}, "notes_on_the_results": {"notes": ["Every transition is moved up by 0.72 eV, which makes the least direct gap 3.98 eV, as in HSE06. That is also its band gap.", "The transition across r²SCAN+rVV10's least direct gap, at the zone-boundary point k = (0.5, −0.5, 0), is forbidden or nearly so: its Kane energy 2|p|²/m is under 0.01 eV. The first transition at that point whose mean Kane energy is 1 eV or more lies 0.43 eV higher.", "Some polarisation reaches 1 per μm at 4.03 eV, and at 5.04 eV all of them do, a spread of 1.01 eV. The first polarisation lies at 36° from b and the last at 21° from a, 78° apart.", "Up to 11 eV, the mean ε₂, smoothed by 0.1 eV, has 5 peaks, of which the lowest in energy and the most prominent are 6.4 at 4.5 eV, 2.0 at 5.2 eV, 2.8 at 6.2 eV and 1.8 at 7.7 eV.", "The remaining notes are on the crystal's structure and ground state.", "Its volume ends 6% smaller than in the measured structure from which it began. The calculation leaves out thermal and zero-point expansion."]}, "run_times": {"this_property": ["HSE06 single point with band energies (56 atoms, 12 k-points, bands at 6 k-points): 21 s on 16 vCPUs (AMD EPYC).", "r²SCAN+rVV10 single point with independent-particle optics (56 atoms, 36 k-points, 210 bands, k·p interpolation between the k-points): 33 s on 16 vCPUs (AMD EPYC).", "r²SCAN+rVV10 single point with independent-particle optics (56 atoms, 36 k-points, 1 k-point for the optics, 77 empty bands): 36 s on 16 vCPUs (Intel Xeon).", "Together these used 24 vCPU-minutes."]}}